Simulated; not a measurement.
{"material": "amorphous SiO₂/largely crystalline HfO₂ with an oxide layer of 75% Ti and 25% Ho", "family": "dipole layers between amorphous silica and largely crystalline hafnia", "design": {"dopant": "Ho", "codopant": "Ti", "share": 75}, "added_cations_1e14_per_cm2": {"Ho": 1.81, "Ti": 5.44}, "method": "Learned potentials made this structure. NEP89 quenched the two films, and PET-MAD relaxed them, and then, with every mass set to 25 u, melted the middle of the stack at 5000 K, held it at 3200 K for 4.5 ps, cooled it to 1400 K in 9 ps and then to 100 K, and relaxed it. r²SCAN in our DFT code at 500 eV (PAW, Γ point, dipole correction) then relaxed it for up to 12 steps, towards 0.12 eV/Å. Atoms tagged 0 stayed where the potentials put them, and those tagged 2 moved as one body. The undoped stacks' and crystalline oxides' values were calculated beforehand in our DFT code, with the same PAW files. A threshold shift is the vacuum step of a blank, which is the same stack with a layer of HfO₂, less this stack's. The learned potential is poor for open 4f shells, so it melted Y in place of Ho, and only the DFT relaxation tells the two apart. There Ho is trivalent, with its 4f electrons held in the core, so their levels are left out of the gap.", "check_against_measurements": "This method missed its check: for six elements, differences between mean shifts were 0.32 V off, where 0.25 was allowed and predicting no change gives 0.44. That supports a large change's direction, and not its size. The other quantities are unchecked. No measured shift was compared for Ho. Measured with Ti alone, in other stacks: about +0.25 V for 1 nm of its oxide (Maeng et al., Applied Physics Letters 96, 082905, 2010).", "limits": "There is no silicon channel, gate metal or fixed charge, and the layer was put at the interface by hand. The potentials have no explicit long-range electrostatics. PET-MAD's energies favour large dipoles more than r²SCAN's do, so it probably exaggerates differences between layers. The slab's free faces can set its gap. The melt's height is fixed by an assumed volume for each oxide, which the added thickness mostly repeats.", "note": "This is one small glass. Its step scatters from glass to glass by 0.6 to 1.2 V, depending on the layer, so only the mean of many is a prediction. A state's shares are as our DFT code divides it among the atoms, and another division would give other shares.", "caution": "Some of these results are doubtful; see the notes after them.", "zero_of_the_shifts": "The blank only adds HfO₂ to HfO₂, which should shift nothing, yet its vacuum step lies 0.26 ± 0.05 V from that of the stack with no layer, for an unknown cause. So the zero of these shifts is unsure by about that much, and those from the blank were mostly more negative than the measured ones. This layer's mean shift is negative from the blank and positive from the stack with no layer, so the calculation doesn't show which way it moves a threshold.", "threshold_shift_of_all_cells_V": {"mean": -0.212, "standard_error": 0.063, "cells": 127, "mean_from_the_stack_with_no_layer": 0.057}, "r2SCAN": {"vacuum_step_hafnia_less_silica_eV": -1.482, "slab_gap_eV": 2.969, "highest_filled_state_shares": {"O": 0.94, "Si": 0.0, "Hf": 0.05, "Ti": 0.0, "Ho": 0.01}, "lowest_empty_state_shares": {"O": 0.17, "Si": 0.0, "Hf": 0.02, "Ti": 0.81, "Ho": 0.0}, "threshold_shift_V": -0.442, "largest_force_left_eV_per_angstrom": 0.211, "dopants": {"Ho": {"effective_coordination_number": 5.7, "oxygen_bond_angstrom": 2.233, "share_of_its_oxygens_on_Si": 0.08, "share_of_its_oxygens_on_Hf": 0.83}, "Ti": {"effective_coordination_number": 4.25, "oxygen_bond_angstrom": 1.871, "share_of_its_oxygens_on_Si": 0.24, "share_of_its_oxygens_on_Hf": 0.62}}, "Si_O_Si_bridges": 45, "oxygens_on_one_Si": 6, "O_O_bonds": 0}, "structure_from_the_learned_potentials": {"cell_angstrom": [10.5, 10.5, 29.0], "elements": "O O O O O Si O Si O O O O Si O Si O Si O Si O O O O Si O Si Si Si O Si O O O Si O Si Si O Si Si O O Si O O Si O Si O O O O O O O Si Si O O O O Si O O O O O O Si O O Si O O O O Hf O Hf Hf Hf Hf O O O O O O O Hf O O O O O O Hf O Hf Hf O O O O O O Hf O O O O Hf O Hf O O O Hf O Hf O O O O Hf O O O O O Hf Hf Hf O O Hf Hf O O Hf O Hf Hf Hf O O O O Ti Ti O O Ti Ho O O O Ti O O O O O Ti Ho O Ti", "tags": "11101000101010011001111111101001000111111101001000110011101000000100001011211122222121222121112122121111212211212121222222112212221211111211211211111111111111111111111", "positions_angstrom": [[3.132, 10.095, 9.497], [2.214, 7.563, 9.727], [4.965, 5.356, 13.567], [7.817, 4.798, 8.021], [9.987, 2.934, 11.656], [1.522, 1.25, 6.271], [5.402, 3.393, 7.764], [4.64, 0.647, 6.402], [9.176, 0.218, 11.962], [2.52, 8.545, 5.451], [4.424, 4.853, 9.773], [1.077, 5.396, 6.751], [4.315, 0.719, 9.535], [9.558, 6.74, 7.983], [8.636, 4.002, 6.865], [3.579, 1.981, 10.387], [4.796, 6.148, 10.712], [3.071, 0.876, 6.157], [10.462, 2.067, 8.624], [7.475, 8.581, 11.689], [1.115, 7.457, 12.163], [7.792, 7.009, 9.632], [6.732, 0.274, 12.867], [0.107, 4.086, 10.62], [0.471, 1.179, 14.157], [1.707, 7.67, 13.67], [8.03, 9.781, 12.689], [1.106, 8.886, 6.168], [6.239, 6.095, 11.575], [4.436, 5.568, 5.769], [0.708, 10.421, 5.708], [9.51, 1.229, 9.599], [4.964, 9.688, 5.768], [10.241, 6.297, 6.563], [1.336, 2.779, 5.665], [1.945, 6.664, 11.038], [3.424, 4.951, 13.715], [7.557, 2.091, 11.139], [3.641, 2.368, 12.043], [6.262, 1.303, 11.707], [3.464, 6.38, 11.582], [9.345, 4.946, 10.085], [2.011, 4.146, 6.297], [2.329, 9.147, 13.69], [1.316, 8.785, 7.795], [4.153, 4.334, 8.249], [0.8, 3.121, 9.543], [5.995, 3.208, 6.24], [0.04, 7.7, 5.785], [4.352, 5.691, 7.39], [1.221, 5.218, 10.924], [0.484, 7.532, 14.774], [7.597, 3.036, 6.134], [9.241, 5.176, 5.896], [5.292, 7.602, 10.067], [9.107, 1.624, 11.151], [6.791, 7.461, 10.779], [9.753, 3.099, 7.606], [4.236, 5.274, 17.868], [5.626, 4.54, 5.375], [3.855, 8.33, 7.69], [4.02, 8.399, 6.06], [4.667, 7.1, 5.324], [5.421, 1.825, 5.636], [1.115, 1.322, 7.816], [5.581, 0.419, 10.508], [2.792, 3.655, 7.651], [5.012, 0.698, 7.986], [2.661, 8.774, 8.712], [3.067, 4.83, 5.255], [3.06, 3.829, 12.559], [8.626, 5.834, 8.951], [7.67, 2.714, 18.013], [5.731, 0.237, 20.042], [2.22, 1.921, 23.743], [9.378, 10.24, 16.621], [3.95, 9.372, 19.611], [5.547, 5.472, 20.136], [7.47, 8.318, 23.316], [2.218, 5.732, 22.221], [0.469, 8.319, 23.319], [0.47, 3.068, 23.318], [7.47, 6.845, 21.928], [5.724, 8.19, 20.028], [0.469, 9.57, 21.734], [9.329, 2.848, 19.764], [0.47, 1.597, 21.928], [5.72, 7.173, 23.742], [0.47, 4.32, 21.736], [5.698, 6.777, 18.574], [9.217, 9.612, 23.69], [2.218, 8.193, 19.826], [2.324, 5.396, 20.017], [7.243, 0.155, 17.945], [9.218, 1.921, 23.742], [4.006, 0.291, 18.062], [3.97, 8.318, 23.319], [7.468, 1.596, 21.928], [5.675, 1.5, 18.291], [5.719, 5.732, 22.22], [7.367, 5.456, 18.335], [0.24, 2.66, 17.559], [2.124, 2.901, 19.515], [8.266, 5.868, 13.933], [2.219, 7.172, 23.745], [9.09, 7.455, 16.297], [5.718, 0.483, 22.218], [9.219, 7.171, 23.744], [1.648, 9.752, 15.989], [9.212, 8.148, 19.643], [3.967, 4.318, 21.737], [0.534, 9.286, 19.666], [7.469, 9.569, 21.732], [0.302, 2.713, 15.459], [3.967, 9.568, 21.735], [5.851, 2.461, 16.343], [2.217, 9.613, 23.692], [2.218, 0.483, 22.219], [0.47, 6.846, 21.929], [9.219, 0.483, 22.217], [5.719, 1.922, 23.743], [5.718, 4.364, 23.695], [2.141, 1.752, 15.985], [9.216, 5.403, 20.089], [7.469, 3.068, 23.319], [3.969, 1.596, 21.929], [0.383, 5.501, 18.133], [3.969, 6.845, 21.932], [7.467, 4.319, 21.735], [2.216, 4.363, 23.695], [7.598, 4.006, 19.706], [9.219, 5.732, 22.22], [7.417, 9.333, 19.613], [7.25, 7.986, 18.002], [8.914, 4.924, 16.438], [2.238, 1.441, 18.05], [3.934, 4.078, 19.625], [9.219, 4.361, 23.692], [2.331, 0.207, 20.081], [9.244, 1.231, 18.184], [5.72, 9.614, 23.692], [0.43, 4.073, 19.551], [9.128, 6.638, 18.216], [3.969, 3.068, 23.32], [0.526, 8.103, 17.85], [8.476, 9.228, 14.097], [8.753, 2.424, 15.542], [3.398, 4.156, 15.184], [7.656, 3.566, 16.342], [4.637, 3.896, 16.428], [6.144, 7.593, 15.102], [2.562, 6.301, 14.004], [6.43, 6.075, 14.334], [2.278, 6.737, 18.218], [5.252, 2.404, 12.303], [9.084, 0.188, 19.969], [4.126, 7.951, 18.059], [9.666, 5.949, 15.033], [0.584, 0.302, 18.369], [0.318, 4.542, 14.693], [3.957, 2.821, 17.89], [6.221, 4.85, 15.819], [3.0, 1.256, 13.023], [2.044, 0.416, 14.409], [7.509, 9.105, 16.002], [5.749, 2.952, 19.713], [0.133, 8.929, 16.219]]}, "structure_after_r2SCAN": {"cell_angstrom": [10.5, 10.5, 29.0], "elements": "O O O O O Si O Si O O O O Si O Si O Si O Si O O O O Si O Si Si Si O Si O O O Si O Si Si O Si Si O O Si O O Si O Si O O O O O O O Si Si O O O O Si O O O O O O Si O O Si O O O O Hf O Hf Hf Hf Hf O O O O O O O Hf O O O O O O Hf O Hf Hf O O O O O O Hf O O O O Hf O Hf O O O Hf O Hf O O O O Hf O O O O O Hf Hf Hf O O Hf Hf O O Hf O Hf Hf Hf O O O O Ti Ti O O Ti Ho O O O Ti O O O O O Ti Ho O Ti", "tags": "11101000101010011001111111101001000111111101001000110011101000000100001011211122222121222121112122121111212211212121222222112212221211111211211211111111111111111111111", "positions_angstrom": [[3.136, 10.068, 9.509], [2.224, 7.532, 9.688], [4.827, 4.938, 13.29], [7.817, 4.798, 8.021], [9.938, 2.909, 11.653], [1.522, 1.25, 6.271], [5.402, 3.393, 7.764], [4.64, 0.647, 6.402], [9.084, 0.196, 11.943], [2.52, 8.545, 5.451], [4.445, 4.808, 9.787], [1.077, 5.396, 6.751], [4.323, 0.683, 9.501], [9.558, 6.74, 7.983], [8.636, 4.002, 6.865], [3.554, 1.945, 10.271], [4.777, 6.085, 10.752], [3.071, 0.876, 6.157], [10.462, 2.067, 8.624], [7.395, 8.631, 11.595], [1.112, 7.419, 12.105], [7.768, 6.952, 9.675], [6.668, 0.245, 12.886], [0.083, 4.052, 10.622], [0.355, 0.749, 14.0], [1.694, 7.402, 13.623], [7.949, 9.745, 12.674], [1.106, 8.886, 6.168], [6.21, 6.111, 11.682], [4.436, 5.568, 5.769], [0.708, 10.421, 5.708], [9.468, 1.254, 9.591], [4.964, 9.688, 5.768], [10.241, 6.297, 6.563], [1.336, 2.779, 5.665], [1.93, 6.623, 10.975], [3.294, 4.626, 13.596], [7.482, 2.09, 11.169], [3.516, 2.184, 11.927], [6.201, 1.256, 11.719], [3.425, 6.331, 11.564], [9.336, 4.917, 10.069], [2.011, 4.146, 6.297], [2.402, 8.823, 13.84], [1.316, 8.785, 7.795], [4.153, 4.334, 8.249], [0.804, 3.092, 9.56], [5.995, 3.208, 6.24], [0.04, 7.7, 5.785], [4.352, 5.691, 7.39], [1.196, 5.19, 10.895], [0.426, 7.228, 14.65], [7.597, 3.036, 6.134], [9.241, 5.176, 5.896], [5.271, 7.508, 10.063], [9.034, 1.611, 11.143], [6.753, 7.442, 10.785], [9.753, 3.099, 7.606], [4.101, 4.503, 17.735], [5.626, 4.54, 5.375], [3.855, 8.33, 7.69], [4.02, 8.399, 6.06], [4.667, 7.1, 5.324], [5.421, 1.825, 5.636], [1.115, 1.322, 7.816], [5.564, 0.377, 10.495], [2.792, 3.655, 7.651], [5.012, 0.698, 7.986], [2.661, 8.774, 8.712], [3.067, 4.83, 5.255], [2.808, 3.578, 12.43], [8.626, 5.834, 8.951], [7.611, 1.95, 17.782], [5.612, -0.586, 19.831], [2.099, 1.056, 23.569], [9.34, 9.615, 16.524], [3.831, 8.592, 19.447], [5.459, 4.616, 19.963], [7.348, 7.454, 23.142], [2.097, 4.868, 22.047], [0.348, 7.455, 23.145], [0.349, 2.204, 23.144], [7.349, 5.981, 21.754], [5.628, 7.364, 19.882], [0.348, 8.706, 21.56], [9.231, 2.075, 19.614], [0.349, 0.733, 21.755], [5.599, 6.309, 23.568], [0.349, 3.456, 21.562], [5.558, 5.983, 18.446], [9.096, 8.748, 23.516], [2.122, 7.336, 19.728], [2.194, 4.552, 19.86], [7.116, -0.651, 17.742], [9.097, 1.056, 23.568], [3.855, -0.455, 17.871], [3.849, 7.454, 23.146], [7.347, 0.731, 21.754], [5.533, 0.714, 18.051], [5.598, 4.868, 22.046], [7.166, 4.554, 18.065], [0.059, 1.941, 17.27], [1.974, 2.102, 19.222], [8.259, 5.411, 13.739], [2.098, 6.307, 23.571], [9.135, 6.914, 16.227], [5.597, -0.382, 22.044], [9.098, 6.307, 23.57], [1.597, 9.7, 16.071], [9.177, 7.393, 19.297], [3.846, 3.454, 21.563], [0.504, 8.544, 19.489], [7.348, 8.705, 21.559], [0.1, 2.316, 15.256], [3.846, 8.704, 21.561], [5.767, 1.86, 16.183], [2.096, 8.749, 23.519], [2.097, -0.381, 22.045], [0.348, 5.982, 21.755], [9.098, -0.381, 22.043], [5.598, 1.058, 23.569], [5.597, 3.5, 23.521], [2.117, 1.548, 15.628], [9.011, 4.618, 19.88], [7.348, 2.203, 23.145], [3.848, 0.732, 21.756], [0.264, 4.808, 18.01], [3.848, 5.98, 21.758], [7.346, 3.455, 21.561], [2.095, 3.499, 23.522], [7.447, 3.176, 19.521], [9.098, 4.868, 22.046], [7.314, 8.518, 19.427], [7.115, 7.132, 17.816], [8.82, 4.419, 16.244], [2.101, 0.71, 17.549], [3.779, 3.219, 19.436], [9.098, 3.497, 23.518], [2.235, -0.683, 19.979], [9.133, 0.503, 18.106], [5.598, 8.749, 23.518], [0.34, 3.302, 19.382], [8.905, 5.77, 18.004], [3.848, 2.203, 23.146], [0.782, 7.592, 17.597], [8.361, 9.036, 14.014], [8.555, 2.072, 15.14], [3.328, 3.82, 15.033], [7.48, 2.998, 16.171], [4.523, 3.291, 16.242], [6.141, 7.031, 14.831], [2.486, 5.996, 13.907], [6.38, 5.562, 13.998], [2.178, 5.958, 18.11], [5.104, 2.277, 12.307], [8.911, -0.61, 19.833], [4.013, 7.172, 17.913], [9.599, 5.508, 14.898], [0.492, -0.278, 18.381], [0.324, 4.17, 14.587], [3.834, 2.054, 17.64], [6.085, 4.24, 15.52], [2.871, 0.981, 12.792], [1.994, 0.166, 14.234], [7.529, 8.413, 15.882], [5.61, 2.11, 19.498], [0.234, 8.498, 16.134]]}, "notes_on_the_results": {"known_limit": "Where our DFT code holds a lanthanide's 4f shell in the core, it uses pslibrary's PAW files with an added f projector. That projector was set by agreement with VASP, so a repeat in VASP isn't wholly independent. "}, "run_times": ["melt and quench of 2 cells with the learned potential PET-MAD, 64 runs (167 atoms): 1,998 to 6,622 s each on 4 vCPUs (AMD EPYC, Intel Xeon).", "r²SCAN relaxation in our DFT code, 128 runs (167 atoms): 124 to 1,223 s each on 16 vCPUs (AMD EPYC, Intel Xeon).", "HSE06 single point in our DFT code, 4 runs (167 atoms): 518 to 1,206 s each on 16 vCPUs (AMD EPYC, Intel Xeon)."]}